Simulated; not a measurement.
{"material": "amorphous Sn₇₃Ge₁₅Zn₁₂ oxide", "family": "amorphous oxide semiconductors", "design": {"base": "Sn", "second": "Zn", "second_percent": 12, "third": "Ge", "third_percent": 15, "fourth": null, "fourth_percent": 0}, "nominal_atomic_percent": {"Ge": 5.21, "O": 65.28, "Sn": 25.35, "Zn": 4.17}, "method": "One cell of this glass, which learned potentials quenched from the melt and DFT then relaxed. One cell's values scatter about the glass's. Springs kept the hot anions from pairing. So fast a quench leaves more disorder than a real glass has, and the composition may really crystallise or unmix. VASP then calculated the cells in r²SCAN+rVV10 at one k-point, without spin. A cell counts as relaxed if no force is over 0.15 eV/Å. A learned potential proposes how the ions follow a strain or a field, and directions in which it slides are pinned. That can leave one cell's modulus a fifth too high. The moduli are Voigt's averages, an upper bound. Neighbours are counted within 1.32 times the cation's usual distance to its three nearest anions, and their means are over the cations. The mean bond length averages each kind of bond's median. The formation energy is from the elements' crystals and molecules, whose runs had their own cutoff and k-meshes, with no correction. The electrons' responses are plain r²SCAN's. The spectrum is of independent electrons on a finer mesh, with the empty bands raised by HSE06's shift. Tauc's line is fitted where α is 30,000 to 200,000 per cm, and no gap is given where it ends well below the cells' lowest transitions. The index is at 633 nm, from ε∞ in a finite field, with that spectrum's dispersion.", "check_against_measurements": {"summary": "Against measurements on dense films and bulk glasses of oxides and oxynitrides, this method's mean error, and its root-mean-square error in a change, were: density 1% low and 5% (45 cases); Young's modulus 18% low and 21% (29 cases); index 1% high and 3% (34 cases); dielectric constant κ 3% low and 37% (76 cases); Tauc gap 13% low and 23% (31 cases, and 1 with no value). Over amorphous materials of all sorts, they were 1% high and 2% for 50 bond lengths, and 1% high and 13% for 53 coordination numbers. No formation energy or thermal conductivity was compared.", "properties": {"density": {"bar": "met", "least_change_taken_as_resolved": "12%"}, "Young's modulus": {"bar": "missed, with an error in a change of 21% (23% among films), against a bar of 11% and 64% for predicting no change", "least_change_taken_as_resolved": "26%"}, "refractive index": {"bar": "missed, with an error in a change of 4.1% among films, against a bar of 3.5% and 19% for predicting no change", "least_change_taken_as_resolved": "7%"}, "dielectric constant κ": {"bar": "missed, with an error in a change of 37% (45% among films), against a bar of 15% and 90% for predicting no change", "least_change_taken_as_resolved": "57%"}, "mean bond length": {"bar": "missed, with an error in a change of 2.7% among films, against a bar of 2% and 22% for predicting no change", "least_change_taken_as_resolved": "4%"}, "mean coordination number": {"bar": "missed, with an error in a change of 13% (15% among films), against a bar of 10% and 69% for predicting no change", "least_change_taken_as_resolved": "17%"}}}, "atoms_in_the_cell": {"Ge": 5, "O": 65, "Sn": 25, "Zn": 5}, "density_g_per_cm3": 5.962, "youngs_modulus_gpa": 113.129, "mean_coordination": 5.343, "mean_bond_length_angstrom": 2.014, "formation_energy_ev_per_atom": -1.701, "bulk_modulus_gpa": 103.144, "shear_modulus_gpa": 42.943, "failures": [], "structure_from_the_learned_potential": {"cubic_cell_side_angstrom": 10.956, "positions_angstrom": {"Ge": [[5.056, 0.607, 6.53], [4.635, 9.543, 10.336], [0.1, 1.268, 1.744], [10.335, 6.026, 5.823], [8.802, 8.879, 5.973]], "O": [[7.951, 0.386, 9.834], [2.799, 10.365, 2.101], [1.149, 3.098, 7.298], [7.264, 10.638, 2.824], [6.303, 8.717, 9.786], [3.436, 5.656, 0.676], [2.175, 0.652, 5.13], [3.44, 4.419, 6.16], [0.67, 5.415, 1.678], [5.031, 5.598, 8.584], [0.902, 4.041, 4.666], [5.668, 0.323, 8.128], [1.158, 8.554, 10.775], [10.117, 4.139, 8.431], [1.999, 7.616, 2.002], [7.957, 4.582, 2.881], [0.344, 0.467, 8.676], [7.24, 8.697, 4.861], [10.571, 2.885, 2.452], [8.736, 1.608, 7.678], [0.293, 0.125, 3.085], [3.175, 10.917, 10.369], [6.81, 1.952, 1.649], [7.981, 9.694, 7.308], [10.848, 1.625, 5.564], [0.688, 6.027, 6.954], [1.741, 2.108, 1.534], [9.013, 7.133, 6.251], [6.612, 4.22, 6.753], [3.238, 6.012, 3.479], [0.371, 5.529, 10.083], [9.475, 9.66, 4.5], [3.068, 3.14, 3.685], [5.695, 3.069, 9.184], [4.301, 8.566, 3.66], [10.406, 9.737, 6.725], [3.946, 1.997, 6.659], [2.374, 6.569, 9.017], [8.486, 6.978, 3.093], [4.254, 2.871, 0.882], [4.467, 10.066, 5.792], [8.236, 6.434, 8.944], [7.943, 9.172, 0.932], [8.182, 2.385, 4.045], [1.609, 9.193, 4.313], [3.554, 7.317, 6.025], [3.965, 9.114, 8.687], [4.55, 0.797, 3.144], [5.923, 5.871, 4.682], [3.103, 3.899, 9.07], [8.786, 3.598, 0.146], [5.891, 7.64, 7.128], [8.837, 6.558, 0.458], [5.972, 7.365, 2.216], [9.727, 9.109, 9.483], [5.381, 10.833, 0.421], [0.521, 10.89, 0.603], [3.928, 8.243, 0.273], [9.282, 1.077, 1.348], [0.177, 6.686, 4.427], [6.431, 1.058, 5.593], [9.31, 4.485, 5.755], [5.745, 3.316, 4.105], [6.296, 5.151, 0.273], [10.262, 8.529, 2.128]], "Sn": [[1.731, 6.643, 0.134], [8.593, 2.895, 1.996], [1.388, 3.894, 2.727], [4.639, 4.308, 10.561], [3.955, 7.234, 7.995], [8.209, 8.115, 10.189], [0.269, 10.662, 5.089], [5.451, 7.832, 5.147], [3.376, 10.33, 4.075], [6.423, 1.364, 3.643], [1.327, 4.817, 8.409], [8.359, 8.951, 2.956], [7.288, 6.038, 1.72], [4.296, 4.626, 4.354], [4.665, 3.724, 7.608], [2.072, 2.645, 5.543], [4.025, 7.285, 2.02], [3.646, 1.064, 1.204], [7.423, 0.172, 0.791], [7.424, 4.17, 4.862], [9.407, 10.741, 8.384], [1.345, 10.275, 9.854], [1.027, 9.393, 1.993], [9.325, 5.086, 10.019], [10.073, 2.843, 6.901]], "Zn": [[6.865, 5.943, 7.724], [6.213, 9.416, 7.972], [6.989, 1.707, 8.81], [2.033, 7.215, 4.751], [10.401, 6.64, 2.606]]}}, "structure_relaxed_by_dft": {"cubic_cell_side_angstrom": 10.938, "positions_angstrom": {"Ge": [[5.032, 0.601, 6.54], [4.625, 9.551, 10.309], [0.11, 1.267, 1.713], [10.324, 6.014, 5.802], [8.797, 8.863, 5.962]], "O": [[7.943, 0.368, 9.82], [2.8, 10.343, 2.094], [1.137, 3.095, 7.287], [7.25, 10.618, 2.831], [6.266, 8.702, 9.752], [3.433, 5.652, 0.667], [2.169, 0.658, 5.133], [3.429, 4.423, 6.16], [0.675, 5.397, 1.66], [5.028, 5.593, 8.569], [0.893, 4.043, 4.662], [5.631, 0.319, 8.147], [1.145, 8.524, 10.73], [10.069, 4.133, 8.402], [1.988, 7.608, 1.988], [7.933, 4.57, 2.887], [0.362, 0.457, 8.648], [7.231, 8.676, 4.848], [10.561, 2.875, 2.45], [8.718, 1.601, 7.67], [0.3, 0.129, 3.064], [3.182, 10.917, 10.352], [6.8, 1.955, 1.661], [7.972, 9.698, 7.283], [10.811, 1.618, 5.543], [0.701, 6.019, 6.934], [1.754, 2.105, 1.524], [9.0, 7.118, 6.251], [6.607, 4.196, 6.751], [3.232, 5.996, 3.466], [0.37, 5.509, 10.053], [9.458, 9.657, 4.485], [3.062, 3.133, 3.691], [5.692, 3.058, 9.182], [4.291, 8.56, 3.647], [10.405, 9.713, 6.71], [3.929, 1.998, 6.661], [2.379, 6.553, 8.998], [8.483, 6.956, 3.1], [4.252, 2.879, 0.892], [4.451, 10.042, 5.79], [8.205, 6.422, 8.938], [7.888, 9.136, 0.933], [8.173, 2.376, 4.065], [1.606, 9.179, 4.324], [3.551, 7.295, 6.011], [3.885, 9.109, 8.677], [4.541, 0.799, 3.152], [5.918, 5.855, 4.709], [3.097, 3.882, 9.056], [8.779, 3.603, 0.169], [5.886, 7.638, 7.118], [8.838, 6.548, 0.457], [5.956, 7.311, 2.268], [9.703, 9.076, 9.458], [5.381, 10.83, 0.428], [0.539, 10.874, 0.563], [3.942, 8.24, 0.279], [9.269, 1.063, 1.336], [0.178, 6.686, 4.407], [6.415, 1.051, 5.607], [9.29, 4.483, 5.734], [5.729, 3.308, 4.101], [6.279, 5.16, 0.28], [10.232, 8.527, 2.108]], "Sn": [[1.733, 6.628, 0.122], [8.586, 2.882, 2.014], [1.389, 3.888, 2.722], [4.63, 4.305, 10.542], [3.955, 7.232, 7.982], [8.177, 8.101, 10.168], [0.268, 10.643, 5.067], [5.442, 7.821, 5.131], [3.361, 10.314, 4.071], [6.416, 1.356, 3.655], [1.339, 4.813, 8.385], [8.341, 8.93, 2.954], [7.292, 6.026, 1.719], [4.289, 4.623, 4.354], [4.665, 3.719, 7.602], [2.067, 2.648, 5.541], [4.015, 7.279, 2.014], [3.654, 1.066, 1.211], [7.413, 0.175, 0.797], [7.404, 4.169, 4.856], [9.402, 10.718, 8.369], [1.38, 10.234, 9.803], [1.02, 9.384, 1.961], [9.309, 5.075, 9.997], [10.042, 2.84, 6.877]], "Zn": [[6.862, 5.94, 7.691], [6.213, 9.412, 7.941], [6.99, 1.703, 8.796], [2.025, 7.204, 4.753], [10.393, 6.631, 2.583]]}}, "run_times": ["melt and quench on the learned potential PET-MAD-S 1.6 (with VASP's single points, to correct its pressure), 6 runs (98 to 101 atoms): 2,579 to 4,768 s each on 16 vCPUs (AMD EPYC, Intel Xeon).", "r²SCAN+rVV10 relaxation in VASP, 6 runs (98 to 101 atoms): 876 to 3,007 s each on 16 vCPUs (AMD EPYC, Intel Xeon).", "r²SCAN response to a field in VASP, 4 runs (98 to 101 atoms): 3,082 to 3,966 s each on 16 vCPUs (AMD EPYC, Intel Xeon).", "r²SCAN+rVV10 force constants in VASP, 4 runs (98 to 101 atoms): 1,633 to 2,090 s each on 16 vCPUs (AMD EPYC, Intel Xeon).", "r²SCAN+rVV10 elastic constants in VASP, with no result: 2,925 s on 16 vCPUs (AMD EPYC).", "HSE06 levels in VASP, 4 runs (98 to 101 atoms): 321 to 470 s each on 16 vCPUs (AMD EPYC, Intel Xeon).", "r²SCAN optical spectrum in VASP, 4 runs (98 to 101 atoms): 1,557 to 2,076 s each on 16 vCPUs (AMD EPYC, Intel Xeon).", "r²SCAN+rVV10 elastic constants in VASP, 5 runs (98 to 101 atoms): 2,249 to 3,685 s each on 16 vCPUs (AMD EPYC, Intel Xeon)."]}